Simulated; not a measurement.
{"formula": "BiMg2O2(PO4)", "space_group": "Pnma", "property": "point defect", "of": {"defect": "interstitial Mg"}, "method": {"name": "r²SCAN supercell at one k-point, searched from several starting structures in PBEsol, corrected for its size, and set against HSE06's band edges", "program": "VASP 6.6.1, with our DFT code for the band edges and the permittivity, and pydefect 0.10.1 for the correction"}, "notes": ["Charges from +2 to 0 were calculated, in a supercell of 80 atoms whose images lie 9.4 Å apart. There, at one mean-value k-point, away from Γ, VASP relaxed seven defect structures with PBEsol, and then, with r²SCAN, the best at each charge that the defect held. A relaxation stops, often at its first step in the second functional, once it is predicted to gain under 4 meV more in the first or 8 meV in the second, and that gain is counted. One that runs out of steps may have up to 50 meV left. The size correction (after Kumagai and Oba) uses a static permittivity of 7.6 to 16.2 by axis.", "The band edges are HSE06's, by our DFT code, 5.1 eV apart. Aligned by the mean electrostatic potential, HSE06's valence-band top lies 0.57 eV below r²SCAN's, and its conduction-band bottom 0.22 eV above r²SCAN's, whose gap is 4.29 eV with the supercell's settings. These values leave out spin–orbit coupling, which narrows the ground state's gap by 0.45 eV. Unless it is said below, a deep level stays put while those edges move, so its depth changes by that edge's shift.", "Only its likeliest places were calculated, so a lower one may have been missed. Only the nearest neighbours are listed, so longer bonds may be left out.", "The remaining notes are on the crystal's structure and ground state.", "With spin–orbit coupling a gap in r²SCAN is usually too narrow, so it needn't be nearer the real one than the gap without."], "caution": "Some of these results are doubtful; see the notes after them.", "values": {"stable_charges": null, "transition_levels": null, "formation_energy_with_fermi_level_at_valence_band_top_eV": null, "formation_energy_with_fermi_level_in_mid_gap_eV": null}, "structure": {"cell": {"a": 11.901, "b": 5.286, "c": 7.808}, "sites": [["Bi", "4c", 0.0971, 0.25, 0.0088], ["Mg", "4c", 0.4011, 0.25, 0.1906], ["Mg", "4c", 0.4058, 0.25, 0.7984], ["P", "4c", 0.1983, 0.25, 0.4823], ["O", "4c", 0.2551, 0.25, 0.3068], ["O", "4c", 0.284, 0.25, 0.6274], ["O", "8d", 0.0045, 0.5019, 0.8281], ["O", "8d", 0.1245, 0.0077, 0.4946]], "relaxed_in": "r²SCAN", "starting_structure": "a calculated one from the Materials Project"}, "ground_state": {"method": "r²SCAN", "program": "our DFT code", "energy_above_hull_meV_per_atom": 0, "magnetic_order": "none"}, "notes_on_the_results": {"notes": ["The defect's levels aren't settled, since at a charge of 0 the whole cell rearranged. Started from the same rearrangement, the perfect supercell gains nothing that matters in PBEsol, so the rearrangement is the defect's own, and reaches too far for this cell.", "The study goes on without counting those runs of the defect, so none of the numbers below is settled. As the Fermi level rises through the gap, the defect's charge goes from +2 to +1, then 0. (+2/+1) lies 3.74 eV above the valence-band top and 1.35 eV below the conduction-band bottom. (+1/0) lies 3.91 eV above the valence-band top and 1.17 eV below the conduction-band bottom.", "At a charge of +2, it has 5 O at 1.93 to 2.10 Å, and one Mg atom has moved 1.1 Å away from it. At a charge of +1, with one unpaired electron and 62% of the atoms' spin on one Bi, it has 4 O at 1.88 to 2.07 Å, and one Mg atom has moved 1.4 Å away from it. At a charge of 0, it has 4 O at 1.91 to 2.13 Å, and one Mg atom has moved 1.4 Å away from it.", "Formation energy, not settled: 2.94 eV with the Fermi level in mid-gap (−2.14 eV at the valence-band top and 5.51 eV at the conduction-band bottom), under the conditions of growth that favour the defect most, with a chemical potential, counted from the element at 0 K, of −3.66 eV for Mg, in equilibrium with elemental Bi, solid MgO from the Materials Project and solid Mg₃(PO₄)₂ from the Materials Project. Under the conditions that favour it least, it costs 1.25 eV more. Where the energy is below zero, the defect would form until it had moved the Fermi level.", "At a charge of +1 the defect can capture a hole from the valence-band top, which frees 3.74 eV. Its luminescence isn't settled, since its levels aren't, so these numbers are only for information. The atoms then move, by 8.7 amu^½ Å in mass-weighted distance, and give 1.50 eV to phonons, so the emission peaks at 2.24 eV. Of that relaxation, 0.32 eV is the correction for the cell's size, mostly for the ions' polarisation beyond it. The motion and its forces are only those within the cell. By the forces that set off that motion, the phonons' mean energy is 48 meV, and so the Huang–Rhys factor is 31. That makes the band 0.63 eV wide at half its height in the cold, and 0.74 eV at 300 K. The two states' parabolas cross 0.83 eV up, which is the classical barrier to capture without light. Any error in HSE06's gap passes into these energies.", "At a charge of 0 at least one starting structure didn't settle, or rearranged the whole cell, and is left out. No run was made at a negative charge, since the search stops where PBEsol shows no level of the defect's own for more electrons, so such a state isn't ruled out.", "These further numbers aren't settled. Another state at a charge of 0 isn't counted, since the whole cell rearranged. If it is counted, then by r²SCAN's own states, at +2, +1 and 0, (+2/0) lies 1.56 eV below the conduction-band bottom.", "The remaining notes are on the crystal's structure and ground state.", "The ground state's band edges weren't searched for again with spin–orbit coupling, so its gap with that may be too wide.", "Without spin–orbit coupling, a wide gap in r²SCAN of an oxide of Bi is typically within about 10% of the measured edge of absorption."], "on_the_method": {"known_error": "This sort of defect wasn't checked systematically, but donors' levels deeper than 0.1 eV were 0.4 eV from measured ones on average, and anion vacancies' 0.6 eV; formation energies were 0.5 eV off for Schottky and Frenkel pairs, nearly all in halides, and a like calculation of neutral oxygen vacancies was 0.8 eV off."}}, "run_times": {"this_property": ["Our DFT code, r²SCAN single point (40 atoms, 24 k-points): 18 s on 4 vCPUs (AMD EPYC).", "Our DFT code, HSE06 single point with band energies (40 atoms, 18 k-points, bands at 3 k-points): 3.0 min on 16 vCPUs (AMD EPYC).", "Our DFT code, r²SCAN single point with band energies (40 atoms, 54 k-points, bands at 4 k-points): 22 s on 16 vCPUs (Intel Xeon).", "Our DFT code, r²SCAN DFPT Γ-point phonons, permittivity and Born charges with their ground state (40 atoms, 24 k-points, further k-points of its own for the field's response): 3.3 min on 16 vCPUs (AMD EPYC).", "pydefect, finite-size charge corrections, 9 runs: 2 to 4 s each on 4 vCPUs, summing to 23 s.", "Its runs, timed or not, include those on the perfect crystal, and any on an element, but not those behind its hull of competing phases."]}}